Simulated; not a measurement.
{"formula": "ZrMo2", "space_group": "Fd-3m", "property": "relaxed structure and ground state", "method": {"name": "r²SCAN+D3", "program": "dft", "in_general": "The crystal is relaxed with density functional theory in a plane-wave PAW code, using r²SCAN+D3, with spin. That is r²SCAN, a meta-GGA functional, with the D3(BJ) correction for dispersion forces. DFT starts from a learned potential's guess (PET-MAD or PET-OMat) where that lies near the starting structure, and from the starting structure too where the guess goes far. A few collinear magnetic orders are tried wherever a moment survives, and the relaxation keeps the starting symmetry unless such an order lowers it. All this is at 0 K, for perfectly ordered crystals, without zero-point energy, spin–orbit coupling or a Hubbard U. D3 adds an attraction between pairs of atoms, whose strength goes by their elements and their numbers of neighbours. It is used with Becke–Johnson damping and without its three-body term. D4 has one, but its pair terms differ too, since they depend on charges and have other fitted numbers. In the binding between layers, chains or molecules, that difference outweighed the triples in about half of 38 crystals that we compared. For some elements the pairs' strength can change abruptly with the number of neighbours, which put steps of up to 75 meV per atom in the energies of their measured crystals as we scaled the cells. Such steps turned up with Cr, Mn, Fe, Co, Ni, Ge, Mo, Tc, Ru, Pd, In, Sn, W, Re, Tl and Pb, though seldom with some of them."}, "notes": ["The dispersion term of r²SCAN+D3 can change abruptly with an atom's number of neighbours. As we scaled measured crystals' cells, this put steps of up to 13 meV per atom in the energies of some with Mo. We didn't check this crystal or its elements' references for such a step. One could make its cell and energy wrong."], "values": {"volume_Å3_per_atom": 18.02, "density_g_per_cm3": 8.69, "formation_energy_eV_per_atom": -0.121, "band_gap_eV": 0.0, "magnetic_order": "none"}, "structure": {"origin_choice": 2, "cell": {"a": 7.563}, "sites": [["Zr", "8a", 0.125, 0.125, 0.125], ["Mo", "16d", 0.5, 0.5, 0.5]], "relaxed_in": "r²SCAN+D3", "starting_structure": "a measured one from the Crystallography Open Database", "before_relaxation": {"space_group": "Fd-3m", "origin_choice": 2, "cell": {"a": 7.587}, "sites": [["Zr", "8a", 0.125, 0.125, 0.125], ["Mo", "16d", 0.5, 0.5, 0.5]]}}, "measured": ["Measured at an unlisted temperature: a = 7.587 Å (Rapp, Journal of the Less-Common Metals 21, 27, 1970; COD 1522745). The relaxed volume is 0.9% smaller."], "notes_on_the_results": {"notes": ["Relaxed ZrMo₂: space group Fd-3m, 6 atoms in the primitive cell, 18.02 Å³ per atom, 8.69 g/cm³", "Neighbours: Zr has 12 Mo at 3.14 Å and 4 Zr at 3.27 Å. Mo has 6 Mo at 2.67 Å and 6 Zr at 3.14 Å [icosahedron].", "Formation energy: −0.121 eV per atom, from ω-Zr (space group P6/mmm; r²SCAN+D3 puts this form 16 meV per atom lower than hcp Zr) and bcc Mo (space group Im-3m).", "Magnetism: no moments. No lower state came from starting with parallel spins.", "Band gap (r²SCAN+D3): none, so it is a metal. The density of states at the Fermi level, averaged over about 0.1 eV, is 0.50 per eV per atom."]}, "run_times": {"this_calculation": ["r²SCAN+D3 single point, 5 runs (6 atoms): from 2 s (7×7×7 k-mesh, light settings) to 12 s (7×7×7 k-mesh, spin-polarised, light settings) on 4 vCPUs, summing to 31 s.", "r²SCAN+D3 relaxation (6 atoms, 7×7×7 k-mesh, 5 steps): 13 s on 4 vCPUs (Intel Xeon).", "r²SCAN+D3 single point with band energies (6 atoms, 432 k-points, bands at 72 k-points): 5 s on 4 vCPUs (AMD EPYC).", "s-dftd3, D3 dispersion energies at several volumes (6 atoms): 1 s on 4 vCPUs (AMD EPYC).", "Together these used 3.3 vCPU-minutes."]}}